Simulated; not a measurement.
{"step": "SiC(CH3)(NCH3)2* → Me-amd* + Si*", "abbreviations": {"Me-amd": "N,N'-dimethylacetamidinate, C4H9N2"}, "face": "Ru(10-11)", "about": "Part of a network of reactions for the thermal atomic layer deposition of Ru on itself. The slab was cut from the crystal at rev-vdW-DF2's lattice (a = 2.711, c = 4.276 Å), and is 6.5 Å thick, with its lowest 50% of atoms held. In rev-vdW-DF2 its surface energy is 10% above that of the lowest face that was tried, (0001). In rev-vdW-DF2's tests of this slab with Cl, CO and an adatom, a finer k-mesh than the energies' moved an energy of adsorption by up to 0.02 eV (1.0%), a wider cell (where the site was the same) by 0.008 eV (0.4%), and more held layers by 0.09 eV (4.8%), where the percentages are of those energies' mean size.", "method": "Plane-wave PAW DFT in our DFT code. rev-vdW-DF2 made the structures and vibrations, from starts that learned potentials proposed, and r²SCAN+rVV10, optB88-vdW and RPBE are single points on those structures. optB88-vdW is close kin to rev-vdW-DF2, so their agreement shows little, and RPBE has no dispersion, so it binds large fragments too weakly. A star marks what is adsorbed. Each fragment is alone in its cell on a clean face, where a film that grows is crowded and rough. Energies are electronic, with no zero-point energy unless they say so. The slab is Ru56, with its lowest 28 atoms held, in a cell of 0.93 nm² by 25 Å, with a dipole correction. Its k-mesh is 2×2 shifted for structures and 3×3 for energies, which are extrapolated from a Gaussian smearing of 0.2 eV. Each energy had a search for lower electronic states. rev-vdW-DF2's also tested for a magnet, and the other methods have spin only where it found one. Wavenumbers are with the slab held still, so by the reduced mass the stretch of a bond to one of its atoms is too low, by up to about half where that atom is much the lighter. Reactants and products are each at their lowest found, and apart, from runs that aren't among those timed here. Atoms count as bonded within 1.22 times the sum of their covalent radii plus 0.1 Å, and hollows of different stacking aren't told apart.", "search": "The learned potential PET-MAD began 18 scans and 40 guesses with the bonds half made, and refined the lowest, which it also tried at 24 other places. Another learned potential climbed from 32 copies of the lowest tops. DFT tried 2 of the lowest paths, and a lower one may exist. Moves between sites and conformers are taken to be faster than the step. One calculator jumped between all these structures, which is the likely cause of any warning on its trajectory's energy.", "known_errors": ["Against 15 barriers of small molecules on Ru, Rh, Ir and NiAl, derived from measurements (three are those of functionals that match molecular beams, one of them RPBE), the mean absolute error was 0.41 eV (46% of the mean size) in rev-vdW-DF2, 0.50 (55%) in r²SCAN+rVV10, 0.35 (39%) in optB88-vdW and 0.16 (18%) in RPBE. On average rev-vdW-DF2 put the 7 from the gas 0.56 eV (77%) too low, the 5 splittings on the surface 0.29 eV (31%) too low and the 3 recombinations 0.28 eV (22%) too high. In rev-vdW-DF2, 29 differences between them of over 0.2 eV (0.87 on average) were 58% off, and 86% had the right sign. So rev-vdW-DF2 missed our pass mark (0.2 eV and 25%, with differences under 50% off and 85% right in sign). RPBE met it. Trends between faces are barely tested. No measured case had a halogen, a precursor or a large ligand, or was on Mo or a silicide.", "A random 162 steps were searched again on PET-MAD alone, about three times as hard and from another seed. In rev-vdW-DF2 its top was over 0.1 eV lower (about 14% of a typical barrier) in 24, and that much higher in 11. Only 10 of the lower ones were converged saddles that lead to the products, and those were at most 0.5 eV lower.", "As a test of the program alone, VASP made r²SCAN+rVV10 single points on the same structures for 1099 steps of smaller fragments without spin. Its barriers differed from our DFT code's by a mean 0.004 eV (0.6% of their mean size), and by at most 0.03."], "outcome": "The top is a saddle that was converged on DFT's forces, with a negative curvature along its mode. DFT relaxations from its two sides gave the structures before and after it. Those could stop at 0.05 eV/Å, so either may be a shelf and no true minimum.", "top_above_the_reactants_eV": {"rev-vdW-DF2": 0.1, "r²SCAN+rVV10": 0.15, "optB88-vdW": 0.08, "RPBE": 0.05, "range": "0.10 eV, of values near zero (0.07 eV without RPBE)"}, "reaction_energy_eV": {"rev-vdW-DF2": -1.45, "r²SCAN+rVV10": -1.53, "optB88-vdW": -1.48, "RPBE": -1.49, "range": "0.08 eV, 5% of their mean size (0.08 eV without RPBE)", "signs": "agree"}, "rates": {"about": "By transition-state theory, at kT/h over the highest in free energy of the top and the two sides, with no tunnelling, diffusion or count of equivalent paths. Where two fragments meet, a constant is per site, and is to be multiplied by both coverages. The adsorbate's atoms vibrate harmonically on a rigid slab, with imaginary modes and those under 50 cm⁻¹ raised to that, which understates the entropy of what is loosely bound.", "°C": [200, 300, 400], "forward": {"rev-vdW-DF2_zero_point_change_to_the_top_eV": -0.02, "rev-vdW-DF2_prefactor_over_the_top_at_300_°C_per_s": "7.6e+12", "log10_rate_constant_per_s": {"rev-vdW-DF2": [12.0, 12.2, 12.3], "r²SCAN+rVV10": [11.4, 11.7, 11.9], "optB88-vdW": [12.3, 12.4, 12.5], "RPBE": [12.6, 12.7, 12.7], "range": [1.2, 1.0, 0.8], "range_without_RPBE": [0.9, 0.7, 0.6]}}, "backward": {"rev-vdW-DF2_zero_point_change_to_the_top_eV": -0.05, "rev-vdW-DF2_prefactor_over_the_top_at_300_°C_per_s": "2.3e+12", "log10_rate_constant_per_s": {"rev-vdW-DF2": [-3.6, -0.8, 1.1], "r²SCAN+rVV10": [-5.1, -2.0, 0.1], "optB88-vdW": [-3.7, -0.9, 1.1], "RPBE": [-3.5, -0.7, 1.2], "range": [1.6, 1.3, 1.1], "range_without_RPBE": [1.5, 1.2, 1.0]}}}, "in_rev-vdW-DF2": {"apart": {"SiC(CH3)(NCH3)2*": "N to 2 Ru (×2); Si to 4 Ru", "Me-amd*": "N to 2 Ru (×2); C to 2 Ru", "Si*": "Si to 4 Ru"}, "along_the_path": {"before": {"eV_against_the_top_on_the_structures_mesh": -0.1, "parting_C6–Si11_Å": 2.04, "bonded": "N to 2 Ru (×2); Si to 4 Ru"}, "top": {"eV_against_the_top_on_the_structures_mesh": 0.0, "parting_C6–Si11_Å": 2.16, "bonded": "N to 2 Ru; Si to 4 Ru; N to 1 Ru"}, "after": {"eV_against_the_top_on_the_structures_mesh": -0.92, "parting_C6–Si11_Å": 3.4, "bonded": "N to 2 Ru; Si to 4 Ru; N to 1 Ru"}}, "at_the_top": {"bonds_to_the_slab_Å": {"N5–Ru(s)": [2.09, 2.35], "Si11–Ru(s)": [2.42, 2.44, 2.48, 2.5], "N12–Ru(s)": [2.02]}, "own_bonds_Å": {"C1–N5": 1.47, "N5–C6": 1.46, "C6–C7": 1.52, "C6–Si11": 2.16, "C6–N12": 1.43, "N12–C13": 1.46}, "bader_charge_e": -0.23, "bader_charges_e": {"C1": 0.3, "N5": -0.95, "C6": 0.34, "C7": 0.03, "Si11": 0.59, "N12": -0.98, "C13": 0.34}, "work_function_eV": {"clean": 5.2, "with_it": 3.93}, "d_band_centre_of_the_bonded_atoms_when_clean_eV": -1.38, "largest_move_of_a_slab_atom_Å": 0.1, "wavenumbers_cm-1": "145i 113 123 147 161 230 242 258 266 270 284 299 321 360 380 440 470 500 588 712 865 994 1002 1046 1052 1063 1084 1098 1162 1195 1331 1346 1358 1381 1392 1420 1427 1440 1457 2714 2776 2883 2910 2914 2959 2961 3029 3057", "structure_Å": "C1 0.00 0.00 2.38; H2 -0.03 -0.93 1.77; H3 -1.04 0.26 2.65; H4 0.57 -0.28 3.28; N5 0.66 1.09 1.65; C6 0.57 2.35 2.40; C7 0.63 2.25 3.91; H8 0.45 3.23 4.37; H9 1.61 1.88 4.24; H10 -0.15 1.57 4.29; Si11 -1.25 2.93 1.40; N12 1.39 3.36 1.81; C13 1.75 4.48 2.67; H14 2.43 4.17 3.48; H15 2.31 5.25 2.09; H16 0.86 4.98 3.10; Ru(s) 0.00 1.55 -0.27; Ru(s) 2.21 0.28 0.09; Ru(s) 0.01 4.34 -0.21; Ru(s) -2.72 1.56 0.06; Ru(s) -2.70 4.38 0.08; Ru(s) 2.28 3.01 0.03"}}, "run_times": ["a search for a fragment's poses with the learned potential PET-MAD (72 atoms): 730 s on 16 vCPUs (AMD EPYC).", "a search for a step's saddles with the learned potential PET-MAD (72 atoms): 693 s on 16 vCPUs (AMD EPYC).", "rev-vdW-DF2 search for a saddle and its ends in our DFT code, with the learned potential PET-MAD choosing the steps, 2 runs (72 atoms): 258 to 407 s each on 16 vCPUs (AMD EPYC).", "rev-vdW-DF2 relaxation of a slab in our DFT code (56 atoms): 27 s on 16 vCPUs (AMD EPYC).", "rev-vdW-DF2 single point on a slab in our DFT code, with a search for lower electronic states, 3 runs (56 to 72 atoms): 19 to 386 s each on 16 vCPUs (AMD EPYC).", "r²SCAN+rVV10 single point on a slab in our DFT code, with a search for lower electronic states, 2 runs (56 to 72 atoms): 107 to 217 s each on 16 vCPUs (AMD EPYC).", "optB88-vdW single point on a slab in our DFT code, with a search for lower electronic states, 2 runs (56 to 72 atoms): 68 to 89 s each on 16 vCPUs (Intel Xeon).", "RPBE single point on a slab in our DFT code, with a search for lower electronic states, 2 runs (56 to 72 atoms): 29 to 79 s each on 16 vCPUs (AMD EPYC, Intel Xeon).", "searches for saddles and their ends with a learned potential, and not DFT (72 atoms): 19 s on one shared H100.", "rev-vdW-DF2 force constants of an adsorbate by finite differences in our DFT code, 3 runs (72 atoms): 849 to 990 s each on 16 vCPUs (Intel Xeon)."]}